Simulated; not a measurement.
{"formula": "Rb2Bi2(SeO3)3F2", "space_group": "Cm", "property": "point defect", "of": {"defect": "Nd on Bi's site", "site": ["Bi", "2a", 0.1151, 0, 0.5226]}, "method": {"name": "DD-RSH-CAM supercell at one k-point, with the atoms held where r²SCAN left them after a search in PBEsol, and corrected for its size, with the 4f electrons of Nd held in the core, as many as Nd³⁺ has", "program": "VASP 6.6.1, with our DFT code for the band gap and the permittivities, and pydefect 0.10.1 for the correction", "known_error": "This sort of defect wasn't checked systematically, but donors' levels deeper than 0.1 eV were 0.4 eV from measured ones on average, and anion vacancies' 0.2 eV; any level at which the 4f shell of Nd gains or loses an electron is missing, and so is any charge that needs one."}, "notes": ["VASP then ran DD-RSH-CAM on four of the defect's structures and on the perfect cell, with the atoms held. Those are the states that were stable in r²SCAN or might become so, and the hybrid hasn't tested any other charge. The valence-band top is the perfect cell's highest level, moved by r²SCAN's step from its k-point to the true top, and the gap of 5.9 eV is DD-RSH-CAM's by our DFT code. These values leave out spin–orbit coupling, which narrows the ground state's gap by 0.69 eV. DD-RSH-CAM's share of exact exchange falls from 100% at short range to 28% at long range, which is the inverse of the crystal's electronic permittivity, and is half way between at 0.4 Å.", "The 4f electrons of Nd are held in the core, so any band edge, level or trapping that they would bring is left out.", "An electron that might trap itself beside it wasn't sought. Only the nearest neighbours are listed, so longer bonds may be left out.", "In our tests on nine oxides of Zn, Cd or main-group metals, DD-RSH-CAM's gap was always wider than the measured one, by 0.7 eV on average. So this gap may be too wide, and levels may lie nearer one edge or both than is given.", "The remaining notes are on the crystal's structure and ground state.", "With spin–orbit coupling a gap in r²SCAN is usually too narrow, so it needn't be nearer the real one than the gap without."], "caution": "Some of these results are doubtful; see the notes after them.", "values": {"host_band_gap_eV": 5.94, "stable_charges": null, "transition_levels": [{"charges": "+1/0", "above_valence_band_eV": null, "below_conduction_band_eV": null}, {"charges": "0/-2", "above_valence_band_eV": null, "below_conduction_band_eV": null}]}, "structure": {"cell": {"a": 13.189, "b": 5.971, "c": 7.719, "beta": 92.91}, "sites": [["Rb", "2a", 0, 0, 0], ["Rb", "2a", 0.4246, 0, 0.3419], ["Bi", "2a", 0.1151, 0, 0.5226], ["Bi", "2a", 0.7115, 0, 0.1821], ["Se", "2a", 0.3088, 0, 0.8973], ["Se", "2a", 0.6117, 0, 0.7498], ["Se", "2a", 0.8432, 0, 0.5623], ["O", "2a", 0.1878, 0, 0.8135], ["O", "2a", 0.5843, 0, 0.9635], ["O", "2a", 0.9415, 0, 0.4246], ["O", "4b", 0.0378, 0.2849, 0.6683], ["O", "4b", 0.2723, 0.2842, 0.4775], ["O", "4b", 0.3092, 0.2237, 0.0357], ["F", "4b", 0.0973, 0.2522, 0.2669]], "relaxed_in": "r²SCAN", "starting_structure": "a measured one from the Crystallography Open Database"}, "ground_state": {"method": "r²SCAN", "program": "our DFT code", "energy_above_hull_meV_per_atom": 0, "magnetic_order": "none"}, "notes_on_the_results": {"notes": ["Charges from +2 to −2 were calculated, in a supercell of 54 atoms whose images lie 9.8 Å apart. There, at one mean-value k-point, away from Γ, VASP relaxed 17 defect structures with PBEsol, and then, with r²SCAN, the best at each charge that the defect held. A relaxation stops, often at its first step in the second functional, once it is predicted to gain under 4 meV more in the first or 8 meV in the second, and that gain is counted. One that runs out of steps may have up to 50 meV left. The size correction (after Kumagai and Oba) uses a static permittivity of 11 to 39 by axis. Of two sites it is on the one that is lowest at a charge of 0, by 0.11 eV in PBEsol. Its other charges were started only there, and on another site its levels may differ.", "The study in r²SCAN has these doubts. At a charge of −2, but for the move of the conduction-band bottom to HSE06's, electrons are bound hardly more deeply than in the perfect crystal, if at all, and may lie on the host. So that charge isn't counted. A hole traps itself beside it by 0.76 eV, and in the perfect crystal by 0.72 eV, so the defect hardly binds it, and the energy and levels at a charge of +1 aren't counted. Whether a charge more negative than 0 is stable isn't known, since that turns on an energy that this method can't give. The hybrid ran only on its structures, so a level beside a charge of +1 and −2 isn't settled here either.", "As the Fermi level rises through the gap, the defect's charge seems to go from +1 to 0, then −2. (+1/0) isn't settled, and came out 1.44 eV above the valence-band top and 4.50 eV below the conduction-band bottom. (0/−2) isn't settled, and came out 4.15 eV above the valence-band top and 1.78 eV below the conduction-band bottom. It takes more than one electron at once (negative U), and there the charge −1 lies 0.84 eV higher.", "Counting from the valence-band top, the study from r²SCAN's energies, in HSE06's gap of 4.5 eV, has (+1/0) at 0.76 eV; (0/−2) at 3.13 eV. That puts (+1/0) 3.77 eV and (0/−2) 1.40 eV below HSE06's conduction-band bottom. That study's energy at a charge of +1 isn't plain r²SCAN's, whose self-interaction tends to spread a carrier. The trapped hole's energy is taken from its orbital, as calculated in the same structure without that carrier. Not all of that study's levels are settled.", "At a charge of 0, it has 2 F at 2.38 Å and 6 O at 2.42 to 2.54 Å, where Bi had 6 O at 2.30 to 2.71 Å and 2 F at 2.48 Å. At a charge of +1, with one unpaired electron and 88% of the atoms' spin on three O and one Se, it has 2 F at 2.38 Å and 6 O at 2.41 to 2.55 Å, where Bi had 6 O at 2.30 to 2.71 Å and 2 F at 2.48 Å. At a charge of −2, it has 2 F at 2.34 to 2.38 Å and 6 O at 2.43 to 2.54 Å, where Bi had 6 O at 2.30 to 2.71 Å and 2 F at 2.48 Å.", "At a charge of −2, DD-RSH-CAM leaves a force of 2.0 eV/Å, net of any in the perfect cell, on an atom, so that state might gain up to some tenths of an eV by relaxing. With self-interaction taken out, the study in r²SCAN traps a hole 0.76 eV from the valence-band top, at a charge of +1. Methods can differ by half an eV or more on such a carrier, even on one structure.", "The remaining notes are on the crystal's structure and ground state.", "Without spin–orbit coupling, a wide gap in r²SCAN of an oxide of Bi is typically within about 10% of the measured edge of absorption."]}, "run_times": {"this_property": ["Our DFT code, r²SCAN DFPT permittivity and Born charges with their ground state (18 atoms, 36 k-points, further k-points of its own for the field's response): 30 s on 16 vCPUs (AMD EPYC).", "Our DFT code, RPA@r²SCAN dielectric matrix at one q-point with its ground state (18 atoms, 3 k-points, 1,266 empty bands, 150 eV screening cutoff): 52 s on 16 vCPUs (Intel Xeon).", "Our DFT code, DD-RSH-CAM single point (18 atoms, 30 k-points): 76 s on 16 vCPUs (AMD EPYC).", "Our DFT code, DD-RSH-CAM's screened stand-in single point with band energies (18 atoms, 30 k-points, bands at 3 k-points): 1.7 min on 16 vCPUs (AMD EPYC).", "Our DFT code, r²SCAN single point (18 atoms, 36 k-points): 13 s on 4 vCPUs (AMD EPYC).", "Our DFT code, HSE06 single point with band energies (18 atoms, 30 k-points, bands at 3 k-points): 82 s on 16 vCPUs (AMD EPYC).", "Our DFT code, r²SCAN single point with band energies (18 atoms, 75 k-points, bands at 4 k-points): 53 s on 4 vCPUs (Intel Xeon).", "Our DFT code, r²SCAN DFPT Γ-point phonons, permittivity and Born charges with their ground state (18 atoms, 36 k-points, further k-points of its own for the field's response): 70 s on 16 vCPUs (AMD EPYC).", "pydefect, finite-size charge corrections, 25 runs: 2 to 5 s each on 4 vCPUs, summing to 61 s.", "Its runs, timed or not, include those on the perfect crystal, and the semilocal search for the defect's structures."]}}